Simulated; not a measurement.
{"formula": "Ba2(OH)2IBr", "space_group": "P3m1", "property": "refractive index and optical absorption", "method": {"name": "r²SCAN by independent particles, moved to HSE06's gap, without excitons, local fields, phonons or spin–orbit coupling", "program": "dft", "known_error": "In our tests on 54 crystals with direct gaps over 1.2 eV, it missed the refractive index measured below the gap by 3% on average, while Abbe numbers were about a quarter too high, and absorption near the edge was often only half the measured."}, "notes": ["If p, d or f levels of I form a band edge, spin–orbit coupling mixes them, which can brighten a weak or forbidden transition, though not one that parity forbids, and can shrink the spread between polarisations.", "The remaining notes are on the crystal's structure and ground state.", "The gap in r²SCAN is typically 20 to 30% too narrow, by our tests.", "With spin–orbit coupling a gap in r²SCAN is usually too narrow, so it needn't be nearer the real one than the gap without."], "caution": "Some of these results are doubtful; see the notes after them.", "values": {"refractive_index_at_long_wavelengths": 1.76, "electronic_permittivity": 3.11, "refractive_index_at_589_nm": 1.8, "refractive_index_at_589_nm_by_polarisation": {"across c": 1.79, "along c": 1.82}, "birefringence_at_long_wavelengths": 0.031, "birefringence_at_589_nm": 0.032, "abbe_number": 33, "onset_of_direct_absorption_at_1_per_μm_eV": 5.43, "onset_above_band_gap_eV": 0.68, "onset_of_direct_absorption_at_10_per_μm_eV": 5.65, "direct_absorption_at_589_nm_per_μm": 0, "efficiency_of_an_ideal_solar_cell_0.5_μm_thick_by_direct_absorption_percent": 0.0}, "structure": {"cell": {"a": 4.507, "c": 11.448}, "sites": [["Ba", "1a", 0, 0, 0], ["Ba", "1b", "1/3", "2/3", 0.4772], ["O", "1c", "2/3", "1/3", 0.4219], ["O", "1c", "2/3", "1/3", 0.9444], ["H", "1c", "2/3", "1/3", 0.3374], ["H", "1c", "2/3", "1/3", 0.8599], ["I", "1a", 0, 0, 0.6893], ["Br", "1b", "1/3", "2/3", 0.1862]], "relaxed_in": "r²SCAN", "starting_structure": "a calculated one from the Open Quantum Materials Database"}, "ground_state": {"method": "r²SCAN", "program": "dft", "energy_above_hull_meV_per_atom": 29, "magnetic_order": "none"}, "notes_on_the_results": {"notes": ["Every transition is moved up by 0.53 eV, which makes the least direct gap 4.75 eV, as in HSE06. That is also its band gap.", "The transition across r²SCAN's least direct gap, at Γ, is weak: its Kane energy 2|p|²/m is 0.85 eV, as a mean over polarisations (1.3 across c and 0.00 along c). That is summed over the 2 transitions within about 0.03 eV of the lowest. The first transition at that point whose mean Kane energy is 1 eV or more lies 0.67 eV higher.", "Direct absorption that is under 1 per μm, but can still matter in a thick piece, begins at the least direct gap of 4.75 eV.", "Some polarisation reaches 1 per μm at 5.42 eV, and at 5.76 eV all of them do, a spread of 0.34 eV. By axis, it is first reached at 5.42 eV across c and 5.76 eV along c.", "Up to 12 eV, the mean ε₂, smoothed by 0.1 eV, has peaks of 5.5 at 8.0 eV and 3.3 at 10.1 eV.", "Spin–orbit coupling, which is left out, narrows the least direct gap by 0.35 eV, and may move the onsets by as much.", "The onsets share the error of HSE06's gap. In our tests on crystals other than halides to which it gave 4 to 6 eV, HSE06 missed 14 measured band gaps by 0.4 eV on average, nearly always too narrow, and 28 edges of absorption by as much, either way."]}, "run_times": {"this_property": ["HSE06 single point with band energies (8 atoms, 36 k-points, bands at 2 k-points): 28 s on 16 vCPUs (Intel Xeon).", "r²SCAN single point with independent-particle optics (8 atoms, 72 k-points, 77 bands, k·p interpolation between the k-points): 68 s on 4 vCPUs (Intel Xeon).", "r²SCAN single point with independent-particle optics (8 atoms, 72 k-points, 1 k-point for the optics, 29 empty bands): 29 s on 4 vCPUs (Intel Xeon).", "Together these used 14 vCPU-minutes."]}}